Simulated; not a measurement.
{"formula": "Co3Si4", "space_group": "C2/m", "property": "electric field gradients and quadrupole couplings", "method": {"name": "r²SCAN", "program": "our DFT code", "known_error": "In our tests on 74 crystals, none a known magnet or with a U, 83 quadrupole couplings lay typically 10% from the measured ones, but small ones can be far off, and in four salts with nearly degenerate d orbitals Fe's Mössbauer splittings were mostly 1.6 to 3 times too large."}, "notes": ["The gradients are for atoms at rest. Vzz is the tensor's principal value of largest size. A coupling is the size of eQVzz/h, for the isotope's tabulated quadrupole moment Q (Stone, IAEA, INDC(NDS)-0833, 2021). A site's number counts its element's sites in the structure's order.", "The gradients are those of the magnetic state, whose order, uneven filling of the orbitals or slight distortion can give a site a gradient or an asymmetry that the structure's symmetry forbids. Where it makes a site's atoms differ, the largest is given. An NQR line leaves out the hyperfine field of that order, which would split it.", "The remaining notes are on the crystal's structure and ground state.", "r²SCAN puts the magnetic metals Cr, Fe and Co too low in energy beside many of their compounds, so one that has been made can seem unstable, most of all where that element is among its competing phases."], "caution": "Some of these results are doubtful; see the notes after them.", "structure": {"cell": {"a": 10.835, "b": 3.564, "c": 4.62, "beta": 103.82}, "sites": [["Co", "2a", 0, 0, 0], ["Co", "4i", 0.2136, 0, 0.3327], ["Si", "4i", 0.1795, 0, 0.8272], ["Si", "4i", 0.4346, 0, 0.6771]], "relaxed_in": "r²SCAN", "starting_structure": "a guess, made by putting other elements into a known structure and scaling its cell"}, "values": {"sites": {"Co1": {"Vzz_1e21_V_per_m2": 4.29, "asymmetry": 0.31, "Vzz_axis": "along b", "isotope": "59Co", "quadrupole_coupling_size_MHz": 43.6, "highest_NQR_line_MHz": 9.24}, "Co2": {"Vzz_1e21_V_per_m2": 1.59, "asymmetry": 0.24, "Vzz_axis": "at 81° to its shortest bond (to Si)", "isotope": "59Co", "quadrupole_coupling_size_MHz": 16.1, "highest_NQR_line_MHz": 3.43}, "Si1": {"Vzz_1e21_V_per_m2": -4.81, "asymmetry": 0.19}, "Si2": {"Vzz_1e21_V_per_m2": 2.48, "asymmetry": 0.72}}}, "ground_state": {"method": "r²SCAN", "program": "our DFT code", "energy_above_hull_meV_per_atom": 235, "magnetic_order": "antiferromagnetic"}, "repeats": [{"of": "a calculation of field gradients", "report": ["Electric field gradients at Co, by VASP in r²SCAN, for the crystal at rest. Vzz is the tensor's principal value of largest size, in 10²¹ V/m², and η its asymmetry. C_Q is the size of eQVzz/h, for ⁵⁹Co, which has spin 7/2 and Q = +420 mb. Every atom is held where it was in our DFT code's calculation of the field gradients.", "Co1: Vzz = +4.23 along b and η = 0.31, so ⁵⁹Co has C_Q = 43.0 MHz and its highest NQR line at 9.12 MHz.", "Co2: Vzz = +1.52 at 80° to its shortest bond (to Si) and η = 0.24, so ⁵⁹Co has C_Q = 15.5 MHz and its highest NQR line at 3.30 MHz.", "Of these sites Co1 counts, since its gradient is the largest.", "Vzz at other sites: Si1 −4.87, Si2 +2.50.", "In our tests in r²SCAN, gradients of over 10²¹ V/m² differed between the two codes by 2.5% in the median, and by 14% or more at one site in ten.", "The number of sites follows from the structure, which the repeat holds, so it isn't checked."]}], "notes_on_the_results": {"notes": ["By Löwdin's projections, Co1's d orbitals hold 8.06 electrons, and dxy + dx²−y² − (dxz + dyz)/2 − dz² is −0.02, with z along the axis of Vzz; Co2's d orbitals hold 7.99 electrons, and dxy + dx²−y² − (dxz + dyz)/2 − dz² is +0.05, with z along the axis of Vzz. These counts move charge from anions to cations, so they compare only between sites with like neighbours, and to about 0.03 electron. A positive imbalance makes Vzz more positive, but uneven p orbitals, which aren't counted, often outweigh it.", "At Si1 and Si2, a coarser mesh of k-points may change the gradient by up to a quarter, or by 0.04 × 10²¹ V/m² where it is small.", "The remaining notes are on the crystal's structure and ground state.", "Another structure of this formula, one built by analogy with a form of Rh₃Si₄, in space group Pnma, lies 159 meV per atom below the crystal.", "DFT often gives a metal weak moments that the real one lacks, so this one's may not be real."]}, "run_times": {"this_property": ["Our DFT code, r²SCAN single point with electric field gradients, 2 runs (14 atoms, spin-polarised): 53 s (540 k-points) and 97 s (1,080 k-points) on 16 vCPUs (AMD EPYC).", "Our DFT code, r²SCAN single point (14 atoms, 576 k-points, spin-polarised): 40 s on 16 vCPUs (AMD EPYC).", "Together these used 51 vCPU-minutes."]}}